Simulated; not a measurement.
{"material": "amorphous Ca₀.₉Al₀.₁O₀.₉N₀.₁ on GaN", "family": "amorphous insulators on GaN and silicon carbide", "design": {"channel": "GaN", "host": "Ca", "guest": "Al", "share": 0.1, "nitrogen": 0.1}, "what": "one cell of amorphous Ca₀.₉Al₀.₁O₀.₉N₀.₁", "formula": "Al6Ca52N6O52", "method": "Quenched from the melt with the learned potential PET-MAD, which also gave the vibrations, and relaxed with its cell in r²SCAN (our DFT code). The gap with vibrations is from one snapshot, so its difference from the gap at rest is noisy. A gap is at Γ. It passes over one filled level for every 20 anions, and up to as many empty ones that are spread over fewer than ten atoms. The optical permittivity is from r²SCAN in VASP.", "check_against_measurements": {"summary": "Barriers for holes were compared with 18 photoemission values from three groups, mostly of simple oxides on GaN. A change of insulator within one group's values was 0.63 eV off, against 1.03 eV for predicting no change, but among the metal oxides alone it was hardly better than predicting no change. Barriers for electrons failed the same check (1.6 eV off, no better than no change), and oxynitrides, the interface's own dipole and the other properties are unchecked.", "properties": {"barrier for holes": {"bar": "missed, with an error in a change of 0.63 eV, where 0.5 was allowed and predicting no change gives 1.03", "least_change_taken_as_resolved": "0.65 eV"}}, "failed": {"barrier for electrons": "an error in a change of 1.63 eV, against a bar of 0.50 and 1.60 for predicting no change"}}, "known_limit": "Against 12 measured cases on GaN and SiC, ten of this method's conduction edges were within about 0.8 eV, as often high as low. MgO's was about 3 eV too low, and that of an oxide of Al and Ti 1.5 eV too high. So a change in the barrier for electrons between insulators was no better than predicting none.", "caveats": ["By our own rule, a cell is partly crystallised if its cations' strongest Bragg peak is over half a perfect crystal's. Glassy ones have 0.15 to 0.4 of it, and some lie between.", "The hybrid's gaps of these glasses can miss those of real films by about 2 eV either way. Silica's is 9.9 eV against a measured 8.9 (Afanas'ev and Stesmans, 2000), and MgO's barriers on GaN are 2.3 eV for holes and 0.1 for electrons, against a measured 1.2 and 2.8 (Supardan and colleagues, 2019)."], "quench_ps": 13.8, "partly_crystallised": false, "gap_ev": {"r2scan": 2.097, "hse06": 2.767, "dielectric_dependent_pbe0": 3.217, "dielectric_dependent_pbe0_with_vibrations": 3.138}, "cations": {"Al": {"anions_around": 4.0, "median_bond_angstrom": 1.786}, "Ca": {"anions_around": 4.981, "median_bond_angstrom": 2.348}}, "largest_force_left_ev_angstrom": 0.06, "structure_from_learned_potential": {"lattice_angstrom": [[12.585, 0.0, 0.0], [0.0, 12.585, 0.0], [0.0, 0.0, 12.585]], "sites_fractional": [["Al", 0.1147, 0.6425, 0.5204], ["O", 0.4828, 0.0498, 0.1334], ["O", 0.8564, 0.2216, 0.4181], ["Ca", 0.9663, 0.6465, 0.1661], ["O", 0.0224, 0.5298, 0.5187], ["Ca", 0.1708, 0.8284, 0.0705], ["Ca", 0.9423, 0.38, 0.4402], ["Al", 0.5426, 0.1431, 0.2196], ["O", 0.0887, 0.3329, 0.3661], ["Ca", 0.1807, 0.0146, 0.3026], ["O", 0.4453, 0.4299, 0.73], ["O", 0.7291, 0.3928, 0.1155], ["Ca", 0.8304, 0.1893, 0.5912], ["Ca", 0.4426, 0.9107, 0.2563], ["Ca", 0.7252, 0.7746, 0.2795], ["O", 0.5982, 0.8746, 0.6105], ["O", 0.3904, 0.5125, 0.9705], ["Ca", 0.0202, 0.8466, 0.8863], ["Ca", 0.5688, 0.7327, 0.5064], ["O", 0.6426, 0.3572, 0.3202], ["Ca", 0.0185, 0.883, 0.6176], ["Al", 0.6284, 0.1474, 0.6745], ["O", 0.0901, 0.9748, 0.011], ["O", 0.1356, 0.4317, 0.8484], ["Ca", 0.7623, 0.9765, 0.8743], ["Ca", 0.1024, 0.5095, 0.3205], ["O", 0.052, 0.1755, 0.8694], ["N", 0.112, 0.4609, 0.1391], ["O", 0.9094, 0.0199, 0.5702], ["O", 0.4843, 0.6051, 0.5913], ["O", 0.9998, 0.7652, 0.0433], ["O", 0.8999, 0.7753, 0.2742], ["Ca", 0.024, 0.8595, 0.3692], ["Ca", 0.1331, 0.2664, 0.7322], ["Ca", 0.7147, 0.5164, 0.2825], ["Ca", 0.9683, 0.0743, 0.7398], ["O", 0.3546, 0.8968, 0.6245], ["O", 0.8377, 0.9963, 0.0378], ["O", 0.4277, 0.5167, 0.2304], ["Ca", 0.2306, 0.3165, 0.4646], ["Ca", 0.2545, 0.7878, 0.7477], ["O", 0.9194, 0.5357, 0.0252], ["Ca", 0.7508, 0.5503, 0.0015], ["O", 0.1778, 0.7399, 0.9052], ["N", 0.2243, 0.6279, 0.4258], ["O", 0.3642, 0.7876, 0.1114], ["Ca", 0.3974, 0.2789, 0.6318], ["Al", 0.3609, 0.1258, 0.3873], ["O", 0.6501, 0.6063, 0.1382], ["Ca", 0.4011, 0.5788, 0.4006], ["Al", 0.4087, 0.1317, 0.8155], ["Ca", 0.0125, 0.1124, 0.4624], ["Ca", 0.5017, 0.8906, 0.7585], ["Ca", 0.4964, 0.0031, 0.5327], ["O", 0.2554, 0.2919, 0.0368], ["Ca", 0.9168, 0.4088, 0.1461], ["N", 0.6906, 0.1536, 0.2118], ["O", 0.3701, 0.0378, 0.9107], ["Ca", 0.2928, 0.8281, 0.4669], ["Ca", 0.2923, 0.4621, 0.1164], ["Ca", 0.089, 0.3292, 0.9812], ["O", 0.8906, 0.9075, 0.7686], ["Ca", 0.7584, 0.9458, 0.6224], ["O", 0.2876, 0.1703, 0.7528], ["O", 0.1597, 0.8478, 0.2501], ["Ca", 0.9512, 0.9029, 0.1424], ["O", 0.7452, 0.1115, 0.7462], ["O", 0.3471, 0.9844, 0.3888], ["O", 0.5004, 0.0977, 0.7117], ["O", 0.0186, 0.7461, 0.5065], ["N", 0.4966, 0.1544, 0.3551], ["O", 0.263, 0.1833, 0.3045], ["O", 0.1271, 0.9508, 0.7477], ["O", 0.4553, 0.2447, 0.8833], ["O", 0.9062, 0.5096, 0.3034], ["Ca", 0.0822, 0.5859, 0.9749], ["Ca", 0.9726, 0.108, 0.0123], ["O", 0.6617, 0.0904, 0.5512], ["Ca", 0.5646, 0.4514, 0.5666], ["Ca", 0.5017, 0.5897, 0.7986], ["Ca", 0.5417, 0.469, 0.0682], ["O", 0.4089, 0.4063, 0.4807], ["O", 0.9852, 0.2439, 0.1227], ["Ca", 0.3329, 0.6789, 0.9693], ["Ca", 0.8767, 0.1538, 0.2479], ["O", 0.5975, 0.8564, 0.1917], ["O", 0.9975, 0.0302, 0.2874], ["O", 0.221, 0.3829, 0.6305], ["O", 0.1303, 0.9664, 0.4841], ["O", 0.4291, 0.7551, 0.3586], ["Ca", 0.6707, 0.1947, 0.4039], ["O", 0.417, 0.7491, 0.833], ["Ca", 0.3234, 0.5287, 0.614], ["Ca", 0.5104, 0.6924, 0.1946], ["Ca", 0.2423, 0.0336, 0.6155], ["Ca", 0.8829, 0.6424, 0.4343], ["O", 0.1745, 0.6468, 0.6518], ["O", 0.0053, 0.2182, 0.6197], ["Ca", 0.2569, 0.6999, 0.2518], ["N", 0.6999, 0.6501, 0.4103], ["Ca", 0.1438, 0.2757, 0.2074], ["O", 0.522, 0.2792, 0.1505], ["Ca", 0.586, 0.345, 0.8199], ["Ca", 0.465, 0.3477, 0.3167], ["Ca", 0.3972, 0.1867, 0.0435], ["Al", 0.6642, 0.2969, 0.1896], ["N", 0.1551, 0.5836, 0.1526], ["O", 0.6186, 0.2862, 0.6487], ["O", 0.6201, 0.4967, 0.896], ["O", 0.6028, 0.934, 0.9189], ["Ca", 0.0878, 0.4949, 0.6887], ["Ca", 0.4565, 0.9128, 0.0053], ["O", 0.3234, 0.1653, 0.5176], ["Ca", 0.6683, 0.9926, 0.0994], ["Ca", 0.3229, 0.3827, 0.8686], ["Ca", 0.191, 0.0545, 0.8846]]}, "structure_after_r2scan": {"lattice_angstrom": [[12.481, -0.028, -0.315], [-0.028, 12.486, -0.165], [-0.315, -0.165, 12.672]], "sites_fractional": [["Al", 0.1195, 0.6405, 0.5137], ["O", 0.4726, 0.0406, 0.1315], ["O", 0.8589, 0.2123, 0.4179], ["Ca", 0.9673, 0.6473, 0.1626], ["O", 0.0352, 0.5224, 0.5134], ["Ca", 0.1717, 0.8206, 0.0628], ["Ca", 0.9445, 0.3735, 0.4323], ["Al", 0.5336, 0.1326, 0.2232], ["O", 0.0925, 0.3354, 0.3591], ["Ca", 0.1746, 0.0071, 0.3053], ["O", 0.4393, 0.4516, 0.7436], ["O", 0.7159, 0.3825, 0.1326], ["Ca", 0.8408, 0.1965, 0.5956], ["Ca", 0.4425, 0.9095, 0.26], ["Ca", 0.7249, 0.7532, 0.2662], ["O", 0.5957, 0.8785, 0.6161], ["O", 0.3903, 0.5043, 0.9901], ["Ca", 0.0182, 0.8425, 0.8777], ["Ca", 0.5777, 0.7362, 0.5036], ["O", 0.6365, 0.3511, 0.3357], ["Ca", 0.0223, 0.8761, 0.6058], ["Al", 0.6312, 0.1622, 0.6792], ["O", 0.0963, 0.9713, 0.002], ["O", 0.1377, 0.4356, 0.851], ["Ca", 0.7591, 0.0063, 0.8874], ["Ca", 0.0988, 0.5081, 0.3168], ["O", 0.0604, 0.1765, 0.8672], ["N", 0.1041, 0.4661, 0.1303], ["O", 0.9056, 0.0088, 0.5718], ["O", 0.4969, 0.6045, 0.5838], ["O", 0.9949, 0.7595, 0.0292], ["O", 0.8921, 0.7852, 0.2459], ["Ca", 0.0162, 0.8478, 0.3598], ["Ca", 0.1362, 0.2712, 0.7342], ["Ca", 0.7149, 0.5064, 0.2826], ["Ca", 0.9776, 0.0689, 0.7384], ["O", 0.3525, 0.9016, 0.6314], ["O", 0.8385, 0.0185, 0.0566], ["O", 0.4284, 0.5118, 0.2411], ["Ca", 0.2255, 0.3077, 0.4718], ["Ca", 0.2546, 0.7927, 0.7492], ["O", 0.8993, 0.5426, 0.0237], ["Ca", 0.7494, 0.6185, 0.9882], ["O", 0.1778, 0.7324, 0.899], ["N", 0.2243, 0.6345, 0.4188], ["O", 0.361, 0.7811, 0.1084], ["Ca", 0.406, 0.2909, 0.6345], ["Al", 0.3594, 0.1189, 0.3921], ["O", 0.6569, 0.6155, 0.1417], ["Ca", 0.4017, 0.5784, 0.404], ["Al", 0.4151, 0.1375, 0.8136], ["Ca", 0.9999, 0.0976, 0.458], ["Ca", 0.5005, 0.9009, 0.7615], ["Ca", 0.4948, 0.0112, 0.5412], ["O", 0.2511, 0.2803, 0.0491], ["Ca", 0.9008, 0.4096, 0.1328], ["N", 0.682, 0.1449, 0.2185], ["O", 0.3815, 0.0361, 0.9006], ["Ca", 0.2956, 0.8247, 0.4716], ["Ca", 0.293, 0.4565, 0.1217], ["Ca", 0.0912, 0.3306, 0.9806], ["O", 0.882, 0.9271, 0.7892], ["Ca", 0.7571, 0.9527, 0.639], ["O", 0.2891, 0.1723, 0.7535], ["O", 0.1447, 0.8427, 0.2377], ["Ca", 0.9578, 0.9033, 0.1343], ["O", 0.7513, 0.1306, 0.7522], ["O", 0.3406, 0.9771, 0.3905], ["O", 0.5084, 0.1007, 0.7168], ["O", 0.014, 0.7369, 0.496], ["N", 0.4951, 0.1387, 0.3582], ["O", 0.2567, 0.1786, 0.3143], ["O", 0.1275, 0.9467, 0.7446], ["O", 0.4611, 0.2549, 0.883], ["O", 0.9039, 0.5059, 0.3017], ["Ca", 0.0679, 0.5847, 0.9693], ["Ca", 0.9813, 0.1076, 0.0047], ["O", 0.6639, 0.0989, 0.5596], ["Ca", 0.5897, 0.4547, 0.5418], ["Ca", 0.5222, 0.6126, 0.7755], ["Ca", 0.5592, 0.4733, 0.0625], ["O", 0.4079, 0.4049, 0.4829], ["O", 0.9812, 0.2452, 0.1153], ["Ca", 0.3368, 0.6688, 0.961], ["Ca", 0.8706, 0.1454, 0.2279], ["O", 0.5939, 0.8503, 0.1953], ["O", 0.9949, 0.0272, 0.2834], ["O", 0.2268, 0.3855, 0.6363], ["O", 0.1263, 0.9558, 0.4815], ["O", 0.4303, 0.7538, 0.3594], ["Ca", 0.6748, 0.1823, 0.4055], ["O", 0.4219, 0.7549, 0.8363], ["Ca", 0.3318, 0.5291, 0.6128], ["Ca", 0.5029, 0.6849, 0.2001], ["Ca", 0.2392, 0.038, 0.6154], ["Ca", 0.8749, 0.6197, 0.4632], ["O", 0.1833, 0.653, 0.6447], ["O", 0.0233, 0.2004, 0.6135], ["Ca", 0.253, 0.7, 0.249], ["N", 0.697, 0.6406, 0.4087], ["Ca", 0.1411, 0.2678, 0.2065], ["O", 0.5108, 0.2685, 0.1622], ["Ca", 0.5872, 0.3696, 0.8207], ["Ca", 0.4562, 0.3394, 0.3215], ["Ca", 0.4004, 0.1862, 0.0377], ["Al", 0.6528, 0.2883, 0.2038], ["N", 0.152, 0.579, 0.15], ["O", 0.6007, 0.298, 0.6541], ["O", 0.6217, 0.5256, 0.9023], ["O", 0.6105, 0.9322, 0.9295], ["Ca", 0.0915, 0.5043, 0.6894], ["Ca", 0.4574, 0.9035, 0.0026], ["O", 0.3347, 0.1603, 0.5237], ["Ca", 0.6684, 0.984, 0.1091], ["Ca", 0.3265, 0.3926, 0.8655], ["Ca", 0.1979, 0.0545, 0.8824]]}, "run_times": ["r²SCAN and HSE06 on the channel's crystal in our DFT code (4 atoms): 11 s on 16 vCPUs (Intel Xeon).", "melt, quench and vibrations of the glass with PET-MAD, 6 runs (116 atoms): 1,103 to 1,540 s each on 4 vCPUs (AMD EPYC, Intel Xeon).", "r²SCAN relaxation of the glass in our DFT code, 6 runs (116 atoms): 385 to 1,664 s each on 16 vCPUs (Intel Xeon).", "levels of the glass in our DFT code, once with HSE06 and twice with dielectric-dependent PBE0, 6 runs (116 atoms): 487 to 954 s each on 16 vCPUs (Intel Xeon).", "melt and quench of the insulator on the channel with PET-MAD, 10 runs (297 atoms): 513 to 1,358 s each on 16 vCPUs (AMD EPYC, Intel Xeon).", "r²SCAN relaxation of the stack in our DFT code, 10 runs (387 atoms): 1,039 to 2,640 s each on 16 vCPUs (Intel Xeon)."]}